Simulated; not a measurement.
{"formula": "BaSrHfZrO6", "space_group": "P2_1", "property": "spin–orbit splittings at the band edges", "method": {"name": "r²SCAN with spin–orbit coupling", "program": "dft", "known_error": "In our tests on 11 semiconductors with no atom heavier than tellurium, r²SCAN's split-off energies were typically 5% under the measured ones (in Carrier and Wei, arXiv:cond-mat/0403409), while its gaps are usually too narrow, and its spin splittings have had only one test against measurement (Sakano et al., arXiv:1205.3005)."}, "notes": ["The bands, and so the gap, were made self-consistent with spin–orbit coupling, with no atom moved.", "Coordinates of k are in the reciprocal axes of the conventional cell.", "The remaining notes are on the crystal's structure and ground state.", "The gap in r²SCAN is typically 20 to 30% too narrow, by our tests."], "caution": "Some of these results are doubtful; see the notes after them.", "values": {"r²SCAN_gap_without_the_coupling_eV": 4.2, "r²SCAN_gap_with_the_coupling_eV": 4.17, "valence_top_at": "near k = (0.5, 0.42, 0)", "conduction_bottom_at": "Γ", "valence_spin_splitting_meV": 0, "conduction_spin_splitting_meV": 0, "conduction_spin_splitting_coefficient_α_eV_Å": 0.08}, "structure": {"cell": {"a": 5.881, "b": 5.869, "c": 8.274, "beta": 90.02}, "sites": [["Ba", "2a", 0.2453, 0, 0.0001], ["Sr", "2a", 0.2508, 0.9831, 0.4999], ["Hf", "2a", 0.2495, 0.4947, 0.2545], ["Zr", "2a", 0.2494, 0.4946, 0.7454], ["O", "2a", 0.0105, 0.7582, 0.7702], ["O", "2a", 0.0123, 0.7567, 0.2298], ["O", "2a", 0.186, 0.504, 0.4993], ["O", "2a", 0.293, 0.4949, 0.0012], ["O", "2a", 0.4876, 0.2353, 0.286], ["O", "2a", 0.4898, 0.2335, 0.714]], "relaxed_in": "r²SCAN", "starting_structure": "a calculated one from the Materials Project"}, "ground_state": {"method": "r²SCAN", "program": "dft", "energy_above_hull_meV_per_atom": 12, "magnetic_order": "none"}, "notes_on_the_results": {"notes": ["Without the coupling, the conduction edge at Γ has three levels within 82 meV. With it, the second pair of levels there lies 56 meV higher than the first, and the third 190 meV higher. The closest fit to one threefold level has a split-off energy of 152 meV, with the reverse of the coupling's sign in p orbitals. That doesn't count as a value, since without the coupling another level lies only 268 meV beyond them, and may be among those pairs.", "Without the coupling, the valence edge isn't a threefold level that lies clear of the other bands, so it gets no split-off energy.", "Spins at the valence edge: the band's two branches lie within 1 meV of each other. The edge lies 0.089 Å⁻¹ from the zone-boundary point k = (0.5, 0.5, 0), where time reversal makes them meet, and 1.9 meV higher than the band there. That is more than the splitting, so the edge has been moved by something else, and no linear coefficient describes it.", "Spins at the conduction edge: the band's two branches lie within 1 meV of each other. Near Γ they part by 2αk, with a linear coefficient α of 0.08 eV Å along [0 0 1] and next to nothing across it. The spins keep mostly to one axis, roughly along [1 0 0]. Their component along it makes up 100% of their squared length, with each direction of k weighted by its splitting squared. Rashba's pattern makes up 52% of the spins' squared length, with the same weights.", "The remaining notes are on the crystal's structure and ground state.", "An estimate puts this formula's other structure higher. It rests on a stored DFT result in the DFT code's r²SCAN+rVV10, shifted by a fit to the scale of the DFT code's r²SCAN. Only the shift depends on a structure that a learned potential relaxed."]}, "run_times": {"this_property": ["r²SCAN+SOC single point with band energies (20 atoms, 36 k-points, with a search for the band edges over many further k-points): 2.0 min on 16 vCPUs (AMD EPYC)."]}}